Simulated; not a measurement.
{"formula": "MgAs4", "space_group": "P2_1/c", "property": "band gap under pressure", "method": {"name": "r²SCAN, from cells of slightly less and more volume with the shape and atoms relaxed, at 0 K", "program": "dft", "known_error": "In our tests of r²SCAN on nine mostly stiff crystals without moments, the gap's dE/d ln V was on average 1.0 eV from the measured one and its dE/dP 7 meV per GPa, though a soft crystal's error per GPa can be many times that."}, "caution": "The crystal's structure or ground state is in some doubt; see the notes after the results.", "values": {"gap_slope_with_pressure_meV_per_GPa": -54.2, "gap_slope_with_log_volume_eV": 2.69, "least_direct_gap_slope_with_log_volume_eV": 2.78, "hydrostatic_bulk_modulus_GPa": 49.6}, "structure": {"cell": {"a": 5.38, "b": 5.475, "c": 8.054, "beta": 98.64}, "sites": [["Mg", "2a", 0, 0, 0], ["As", "4e", 0.2295, 0.2077, 0.7518], ["As", "4e", 0.3886, 0.622, 0.0951]], "relaxed_in": "r²SCAN", "starting_structure": "a calculated one from the Alexandria database"}, "ground_state": {"method": "r²SCAN", "program": "dft", "energy_above_hull_meV_per_atom": 0, "band_gap_eV": 0.36, "magnetic_order": "none"}, "notes_on_the_results": {"notes": ["With 1% less and more volume (steps of 0.01 in ln V), and the shape and atoms relaxed, the pressure changes by +0.51 and −0.49 GPa, which is a bulk modulus of 49.6 GPa. Each 1% of volume changes a by 0.37%, b by 0.33% and c by 0.28%, and the angles too.", "The r²SCAN gap changes by −27 meV when squeezed and by +27 meV when stretched, so dE/d ln V is 2.69 eV and dE/dP is −54.2 meV per GPa.", "The least direct gap changes by −28 meV when squeezed and by +28 meV when stretched, so its dE/d ln V is 2.78 eV and its dE/dP is −56.1 meV per GPa.", "The remaining notes are on the crystal's structure and ground state.", "In r²SCAN, a gap as narrow as this crystal's is often half the real one, or less."]}, "run_times": {"this_property": ["r²SCAN relaxation in a fixed cell, 7 runs (10 atoms, 168 k-points): from 10 s (1 step) to 20 s (5 steps) on 16 vCPUs (AMD EPYC), summing to 1.8 min.", "r²SCAN single point with band energies, 3 runs (10 atoms, 96 k-points, bands at 71 k-points): 8 s each on 16 vCPUs (AMD EPYC), summing to 24 s.", "Together these used 35 vCPU-minutes."]}}